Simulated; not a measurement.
{"film": "amorphous Ga–Zn oxide (Ga:Zn = 1:1)", "defect": "one H in an oxygen vacancy", "method": "Plane-wave PAW DFT in VASP 6.6.1, with the potentials In_d, Ga_d_GW, Zn, O and H, at 450 eV, in a periodic amorphous cell of about 72 metal atoms, made self-consistent at the one k-point (¼, ¼, ¼). Each run begins with a rough one in PBEsol, which in a charged cell gives a BRMIX warning, as it starts from neutral atoms. Every run is a single point at a structure that r²SCAN relaxed in our DFT code, in a cell that a learned potential had quenched. A defect's structure is a minimum from a search about one site. It needn't be the lowest there, nor its charge the stable one. The cell has one defect for about 100 O, and a uniform background cancels any charge. Its O are matched to the perfect film's by the least movement, which also names any vacant site, and a distance from the defect is from the nearest of that site and its H. r²SCAN and LAK are meta-GGAs, and HSE06 is a screened hybrid. A hyperfine coupling, as ESR or ENDOR sees it, is between the cell's one unpaired electron and a nucleus, with the atoms at rest, scalar relativity and no spin–orbit coupling. It has an isotropic (Fermi contact) part and a dipolar one, and its principal values include both. The core's polarisation is included for O, and left out for the metals. The nuclear g-factors are 5.586 for ¹H, −0.758 for ¹⁷O, 1.231 for ¹¹⁵In, 1.344 for ⁶⁹Ga and 0.350 for ⁶⁷Zn, from PySCF's table. An atom's spin is that within its own sphere, so the atoms' spins add up to less than one, and H's small sphere holds only about 37% of a neutral H atom's. The spread is the share of the atoms over which the spin lies, by the participation ratio of their spins' sizes. The pattern's standard deviation is that in field of all the ESR lines together, resolved splittings included, from the couplings of all the cell's In, Ga and H, taken as those isotopes, over all directions, at a g of 2 and in a much greater field. It isn't one line's width, and where one nucleus gives most of it, ESR may see separate lines. In, Ga and Zn count as bonded to O within 2.65, 2.35 and 2.5 Å, and to H within 2.45, 2.2 and 2.25, and H to O within 1.3.", "film's_making": "The film is modelled by 8 cubic, periodic and stoichiometric cells of 162 atoms, with no surface and no hydrogen of their own. A learned potential cooled each from a melt, at 10 K/ps from 1,900 to 700 K, at no pressure. r²SCAN relaxed the cells to zero pressure, though a cube keeps a shear stress of about 1 GPa, and aged them: it put a vacancy (neutral, and +2) or a proton at each O, or a hydride beside each metal atom, relaxed, undid that and relaxed again, and kept any form that was over 0.04 eV lower with no O–O or metal–metal bond. A wider search can still find lower ones. A sputtered or ALD film isn't made so, and its structure may differ.", "known_errors": "Such a form is almost never the stable one, and many sites have none. Of about 2,100, 99% lay over the mean of the two neighbouring charges in HSE06, and a neutral H atom by 1.7 to 3.2 eV. In eight small radicals in r²SCAN, each element's largest principal values were on average within 3% of those of PySCF with all electrons. In another, whose spin lies in a p orbital of O, r²SCAN's isotropic part there was 50% too large, and HSE06's 4%. At a Zn with spin in its d shell, the core's term that is left out can exceed the isotropic coupling. In six defects' cells in r²SCAN, four k-points moved the largest isotropic coupling by at most 3%, though in three the gap closed, so a larger cell, which wasn't tried, might not hold the electron so. LAK's and HSE06's values are at r²SCAN's structure, and would differ at their own. No second code has repeated a film.", "lab_check": "Against the largest principal values at ten nuclei, of interstitial Zn in ZnSe, H in CaF₂, muonium in MgO and the radicals ZnH, GaO and InO, HSE06's median miss was 5%, with eight within 30%, which passes our bars of 15% and three quarters. r²SCAN's was 5%, and LAK's 6%. But the only Ga and In among them, in GaO and InO, were 46 and 68% too small in HSE06, 30 and 44% in r²SCAN, and 10 and 12% in LAK. We found no measured coupling of a vacancy, or in a film.", "series": "Hyperfine couplings: single H atoms in oxygen vacancies in amorphous Ga–Zn oxide (Ga:Zn = 1:1)", "cell": {"name": "cell 6, site 135, from a later search", "atoms_with_no_defect": "Ga36 Zn36 O90", "side_Å": 12.66, "film's_density_g/cm³": 5.17}, "charge": "0", "hydrogen_is": "H on metal", "metals_about_the_vacant_site_in_the_perfect_film": "GaZn3", "atoms_within_4_Å_of_the_defect_or_described_below,_by_their_numbers_in_this_cell,_xyz_in_Å": "the vacant site: 0.84 -0.31 -0.45; H 161: 0.00 0.00 0.00; Zn 46: -0.65 0.89 -1.14; Ga 24: 1.21 0.64 1.15; Zn 38: 1.18 -2.03 0.13; Zn 68: 1.88 -0.64 -2.01; O 116: 0.81 -1.11 1.90; O 144: 0.17 0.11 -2.84; O 118: 2.13 1.82 -0.05; O 113: -0.04 1.78 1.88; O 127: -2.41 1.54 -0.64; O 83: -2.51 -1.55 -0.05; Zn 43: -1.83 2.12 1.14; O 91: -0.16 2.62 -1.90; O 72: 3.07 -2.65 0.43; O 148: 2.91 0.60 2.08; O 134: 3.55 0.16 -2.44; O 97: 0.16 -3.65 -0.05; O 95: 2.47 -2.59 -2.44; O 122: -1.02 -2.64 -2.65; Zn 70: -3.69 0.02 -0.53; Zn 52: 1.40 3.33 -1.03; Ga 11: 0.21 1.85 -3.53; Ga 29: -2.59 -2.18 -1.86; Ga 0: 3.86 1.83 0.68; Zn 63: -0.49 -1.35 -3.99; O 143: 4.72 0.20 0.30; Zn 69: 4.19 -1.26 1.48; Ga 19: 2.47 -2.70 -4.26", "about_this_form": ["In r²SCAN this form's highest filled level lies over the conduction edge or within 0.3 eV of it, so in a larger cell the band may take its electrons."], "electrons": "one more than O²⁻, OH⁻, H⁻ and H₂ need", "spin's_spread": {"r²SCAN": 0.046, "LAK": 0.045, "HSE06": 0.04}, "atom_with_the_most_spin_in_its_sphere": {"r²SCAN": "Zn 68", "LAK": "Zn 38", "HSE06": "Zn 38"}, "nuclei,_which_are_any_H_and_the_atoms_with_the_most_spin_or_contact_density": [{"nucleus": "¹H of atom 161", "neighbours_(and_how_many_O_each_metal_has)": "Zn at 1.58 Å (3 O), Ga at 1.79 Å (4 O); nearest O at 2.34 and 2.59 Å", "spin_in_s,_p_and_d": {"r²SCAN": "0.024 0.002 0.000", "LAK": "0.023 0.002 0.000", "HSE06": "0.022 0.002 0.000"}, "isotropic_coupling_MHz": {"r²SCAN": 97, "LAK": 92, "HSE06": 87}, "principal_values_MHz": {"r²SCAN": [92, 93, 106], "LAK": [87, 88, 101], "HSE06": [81, 82, 97]}}, {"nucleus": "⁶⁷Zn of atom 68", "neighbours": "O at 1.90, 2.05 and 2.09 Å; nearest metal Zn at 2.65 Å", "from_the_defect_Å": 1.9, "in_the_perfect_film": "O at 1.89, 1.98, 2.04 and 2.07 Å; nearest metal Zn at 2.91 Å", "moved_from_there_Å": 0.19, "spin_in_s,_p_and_d": {"r²SCAN": "0.082 0.058 0.007", "LAK": "0.084 0.062 0.005", "HSE06": "0.087 0.060 0.007"}, "isotropic_coupling_MHz": {"r²SCAN": 378, "LAK": 372, "HSE06": 387}, "principal_values_MHz": {"r²SCAN": [366, 368, 399], "LAK": [359, 362, 396], "HSE06": [374, 377, 409]}}, {"nucleus": "⁶⁷Zn of atom 38", "neighbours": "O at 1.93, 2.02 and 2.02 Å; nearest metal Zn at 2.65 Å", "from_the_defect_Å": 1.85, "in_the_perfect_film": "O at 1.90, 1.95, 1.98 and 2.05 Å; nearest metal Ga at 2.83 Å", "moved_from_there_Å": 0.33, "spin_in_s,_p_and_d": {"r²SCAN": "0.079 0.063 0.004", "LAK": "0.083 0.067 0.001", "HSE06": "0.085 0.065 0.005"}, "isotropic_coupling_MHz": {"r²SCAN": 366, "LAK": 365, "HSE06": 376}, "principal_values_MHz": {"r²SCAN": [355, 355, 389], "LAK": [353, 353, 389], "HSE06": [364, 365, 400]}}, {"nucleus": "¹⁷O of atom 95", "neighbours_(and_how_many_O_each_metal_has)": "Ga at 1.83 Å (4 O), Ga at 1.86 Å (4 O), Zn at 2.09 Å (3 O)", "from_the_defect_Å": 3.44, "in_the_perfect_film": "Ga at 1.83 Å (4 O), Ga at 1.87 Å (4 O), Zn at 2.07 Å (4 O)", "moved_from_there_Å": 0.14, "spin_in_s,_p_and_d": {"r²SCAN": "0.010 0.036 0.000", "LAK": "0.009 0.037 0.000", "HSE06": "0.010 0.034 0.000"}, "isotropic_coupling_MHz": {"r²SCAN": -93, "LAK": -90, "HSE06": -93}, "principal_values_MHz": {"r²SCAN": [-86, -86, -107], "LAK": [-83, -83, -104], "HSE06": [-86, -86, -107]}}, {"nucleus": "¹⁷O of atom 72", "neighbours_(and_how_many_O_each_metal_has)": "Ga at 1.84 Å (4 O), Zn at 1.98 Å (4 O), Zn at 2.02 Å (3 O), Zn at 2.08 Å (5 O)", "from_the_defect_Å": 3.36, "in_the_perfect_film": "Ga at 1.84 Å (4 O), Zn at 2.00 Å (4 O), Zn at 2.05 Å (4 O), Zn at 2.10 Å (5 O)", "moved_from_there_Å": 0.16, "spin_in_s,_p_and_d": {"r²SCAN": "0.006 0.036 0.000", "LAK": "0.005 0.038 0.000", "HSE06": "0.006 0.034 0.000"}, "isotropic_coupling_MHz": {"r²SCAN": -51.8, "LAK": -51.3, "HSE06": -52.1}, "principal_values_MHz": {"r²SCAN": [-44.3, -44.5, -66.5], "LAK": [-43.8, -44.3, -65.7], "HSE06": [-44.8, -44.9, -66.7]}}, {"nucleus": "⁶⁷Zn of atom 46", "neighbours": "O at 1.95, 1.95 and 2.04 Å; H at 1.58 Å; nearest metal Ga at 2.71 Å", "from_the_defect_Å": 1.58, "in_the_perfect_film": "O at 1.93, 1.95, 2.01 and 2.03 Å; nearest metal Ga at 2.74 Å", "moved_from_there_Å": 0.16, "spin_in_s,_p_and_d": {"r²SCAN": "0.011 0.012 0.005", "LAK": "0.011 0.012 0.005", "HSE06": "0.011 0.012 0.004"}, "isotropic_coupling_MHz": {"r²SCAN": 51.9, "LAK": 49.9, "HSE06": 51.5}, "principal_values_MHz": {"r²SCAN": [48.5, 49.9, 57.3], "LAK": [46.7, 47.9, 55.2], "HSE06": [48.4, 49.5, 56.5]}}, {"nucleus": "⁶⁹Ga of atom 19", "neighbours": "O at 1.83, 1.84, 1.85 and 1.86 Å; nearest metal Ga at 2.99 Å", "from_the_defect_Å": 4.79, "in_the_perfect_film": "O at 1.83, 1.83, 1.85 and 1.86 Å; nearest metal Ga at 3.00 Å", "moved_from_there_Å": 0.05, "spin_in_s,_p_and_d": {"r²SCAN": "0.004 0.003 0.001", "LAK": "0.004 0.003 0.001", "HSE06": "0.004 0.003 0.001"}, "isotropic_coupling_MHz": {"r²SCAN": 83.7, "LAK": 72.5, "HSE06": 70.3}, "principal_values_MHz": {"r²SCAN": [81.2, 81.6, 88.3], "LAK": [69.9, 70.4, 77.2], "HSE06": [67.8, 68.3, 74.9]}}], "ESR_pattern's_standard_deviation_mT": {"whole": {"r²SCAN": 4.7, "LAK": 4.2, "HSE06": 3.9}, "without_the_nucleus_that_adds_most": {"r²SCAN": 3.2, "LAK": 3.0, "HSE06": 2.7}}, "run_times": ["r²SCAN single point with spin, and hyperfine couplings, in VASP (162 atoms): 1,205 s on 16 vCPUs (Intel Xeon).", "LAK single point with spin, and hyperfine couplings, in VASP (162 atoms): 1,377 s on 16 vCPUs (Intel Xeon).", "HSE06 single point with spin, and hyperfine couplings, in VASP (162 atoms): 3,673 s on 32 vCPUs (AMD EPYC)."]}